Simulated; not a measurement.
{"formula": "Pb3(PO4)2", "space_group": "C2/c", "property": "refractive index and optical absorption", "method": {"name": "r²SCAN+rVV10 by independent particles, moved to HSE06's gap, without excitons, local fields, phonons or spin–orbit coupling", "program": "dft", "known_error": "In our tests on 54 crystals with direct gaps over 1.2 eV, it missed the refractive index measured below the gap by 3% on average, while Abbe numbers were about a quarter too high, and absorption near the edge was often only half the measured."}, "notes": ["Local fields would lower the index and the absorption most for light polarised perpendicular to its layers. In our tests on four layered semiconductors, that index less the one within the layers was 0.2 to 0.6 too high, so a large birefringence may be half the real one, and a small one many times too small or of the wrong sign. If p, d or f levels of Pb form a band edge, spin–orbit coupling mixes them, which can brighten a weak or forbidden transition, though not one that parity forbids.", "The onsets share the error of HSE06's gap. In our tests on 56 compounds of Tl, Pb or Bi, HSE06 without spin–orbit coupling missed the measured gap by 0.5 eV on average, and was usually too wide.", "Coordinates of k are in the reciprocal axes of the conventional cell.", "The remaining notes are on the crystal's structure and ground state.", "The gap in r²SCAN+rVV10 is typically 20 to 30% too narrow, by our tests.", "With spin–orbit coupling a gap in r²SCAN+rVV10 is usually too narrow, so it needn't be nearer the real one than the gap without."], "caution": "Some of these results are doubtful; see the notes after them.", "values": {"refractive_index_at_long_wavelengths": 2.02, "electronic_permittivity": 4.09, "refractive_index_at_589_nm": 2.07, "refractive_index_at_589_nm_by_polarisation": {"at 31° from a": 2.05, "along b": 2.07, "at 19° from c": 2.08}, "birefringence_at_long_wavelengths": 0.031, "birefringence_at_589_nm": 0.036, "abbe_number": 33, "onset_of_direct_absorption_at_1_per_μm_eV": 5.04, "onset_above_band_gap_eV": 0.22, "onset_of_direct_absorption_at_10_per_μm_eV": 5.67, "direct_absorption_at_589_nm_per_μm": 0, "efficiency_of_an_ideal_solar_cell_0.5_μm_thick_by_direct_absorption_percent": 0.0}, "measured": ["Measured: refractive index 1.97.", "Measured: refractive index 1.9702 (single crystal, at 589 nm, in the basal plane)."], "structure": {"cell": {"a": 13.748, "b": 5.689, "c": 9.337, "beta": 102.5}, "sites": [["Pb", "4e", 0, 0.2124, 0.25], ["Pb", "8f", 0.1839, 0.3089, 0.6498], ["P", "8f", 0.103, 0.2486, 0.9473], ["O", "8f", 0.011, 0.2288, 0.5814], ["O", "8f", 0.1351, 0.4699, 0.8713], ["O", "8f", 0.1447, 0.2767, 0.1148], ["O", "8f", 0.1465, 0.0289, 0.8876]], "relaxed_in": "r²SCAN+rVV10", "starting_structure": "a measured one from the Crystallography Open Database"}, "ground_state": {"method": "r²SCAN+rVV10", "program": "dft", "energy_above_hull_meV_per_atom": 0, "magnetic_order": "none"}, "notes_on_the_results": {"notes": ["Every transition is moved up by 0.80 eV, which makes the least direct gap 5.00 eV, as in HSE06. The band gap in HSE06 is 4.83 eV, and without phonons nothing is absorbed between the two.", "The transition across r²SCAN+rVV10's least direct gap, at a point near k = (0, 0.41, 0.28), is weak: its Kane energy 2|p|²/m is 0.06 eV, as a mean over polarisations. The first transition at that point whose mean Kane energy is 1 eV or more lies 0.82 eV higher.", "The polarisations' onsets lie close together: their spread, from where one reaches 1 per μm to where all do, is 0.04 eV.", "Up to 12 eV, the mean ε₂, smoothed by 0.1 eV, has a peak of 6.4 at 8.6 eV.", "Spin–orbit coupling, which is left out, narrows the least direct gap by 0.42 eV, and may move the onsets by as much."]}, "run_times": {"this_property": ["HSE06 single point with band energies (26 atoms, 16 k-points, bands at 11 k-points): 30 s on 16 vCPUs (AMD EPYC).", "r²SCAN+rVV10 single point with independent-particle optics (26 atoms, 50 k-points, 177 bands, k·p interpolation between the k-points): 50 s on 16 vCPUs (AMD EPYC).", "r²SCAN+rVV10 single point with independent-particle optics (26 atoms, 50 k-points, 1 k-point for the optics, 45 empty bands): 22 s on 16 vCPUs (AMD EPYC).", "Together these used 27 vCPU-minutes."]}}